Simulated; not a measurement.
{"formula": "Rb3TlNp2Te6", "space_group": "C2/m", "property": "plasma frequency and Fermi velocity", "method": {"name": "r²SCAN+rVV10", "program": "The DFT code and BoltzTraP2 26.3.1", "known_error": "In our tests on 28 metals, its plasma frequencies missed the measured ones by 13% in the median and were mostly too high, most of all in the magnets Fe and FeSn, at 1.7 and 2.6 times the measured."}, "notes": ["BoltzTraP2 interpolated the bands from 7871 irreducible k-points. The sums over the Fermi surface are at 300 K, without spin–orbit coupling. The plasma frequency is Drude's, unscreened. All electrons are taken to have one mean free path λ, which isn't calculated. Correlations that make electrons heavier are left out.", "In reality an actinide's 5f bands are much changed by spin–orbit coupling and by correlation, which are left out, so these figures are only a rough guide wherever those bands reach the Fermi level.", "These are the figures of the magnetic order that is given, and can change much with that order.", "The remaining notes are on the crystal's structure and ground state.", "A partly filled 5f shell has several states in r²SCAN, and a calculation can end in one that is up to 0.1 eV per atom above the lowest, with another gap and another ranking of the magnetic orders. In our tests, r²SCAN's volumes for metals with moments on uranium, plutonium or americium ran from 6% too small to 15% too large.", "The ground state's moments on neptunium are the spins alone, without the orbital moments that spin–orbit coupling brings. The real moments on neptunium, and their order, may be quite different, and in many such metals they vanish.", "DFT can miss strong correlation in the 5f bands of neptunium, so the real states at the Fermi level may be quite different.", "The ground state's two gaps alone don't show whether spin–orbit coupling has inverted the bands.", "r²SCAN+rVV10 can give a metal moments that are too large, or that the real one lacks, and can choose the wrong order."], "caution": "Some of these results are doubtful; see the notes after them.", "values": {"plasma_frequency_eV": 1.15, "rms_fermi_velocity_1e5_m_per_s": 2.63, "resistivity_times_mean_free_path_1e-16_ohm_m2": 120, "lowest_plasma_frequency_eV": 0.12, "highest_plasma_frequency_eV": 1.46, "resistivity_times_mean_free_path_along_best_axis_1e-16_ohm_m2": 75.5, "resistivity_times_mean_free_path_along_worst_axis_1e-16_ohm_m2": null, "spin_polarisation_of_current_percent": 87}, "structure": {"cell": {"a": 8.014, "b": 13.83, "c": 8.806, "beta": 107.46}, "sites": [["Rb", "2a", 0, 0, 0], ["Rb", "4g", 0, 0.3442, 0], ["Tl", "2d", 0, 0.5, 0.5], ["Np", "4h", 0, 0.168, 0.5], ["Te", "4i", 0.21, 0, 0.7011], ["Te", "8j", 0.2513, 0.1791, 0.2931]], "relaxed_in": "r²SCAN+rVV10", "starting_structure": "a calculated one from the Alexandria database"}, "ground_state": {"method": "r²SCAN+rVV10", "program": "dft", "energy_above_hull_meV_per_atom": 39, "magnetic_order": "ferromagnetic", "kind_of_order_is_decided_in_this_method": false}, "notes_on_the_results": {"notes": ["The plasma frequency is 1.46 eV along a, 1.34 along b and 0.12 normal to the ab plane, with a root mean square of 1.15.", "The resistivity times λ is 75.5 × 10⁻¹⁶ Ω m² along a, 86.4 along b and 3600 normal to the ab plane, with a harmonic mean of 120. A product of over 999 isn't given as a value, since it is only rough, and the k-mesh's noise can make it far too low.", "The mean plasma frequency is 1.11 eV for the majority spin and 0.29 eV for the minority spin, which add in squares. In these sums the two spins have 0.16 and 0.13 states per eV and atom, with root-mean-square velocities of 3.44 and 1.00 × 10⁵ m/s. With one relaxation time, the current's spin polarisation is 87%, in favour of the majority spin.", "A plasma frequency under 0.2 eV may be mostly the k-mesh's noise.", "The remaining notes are on the crystal's structure and ground state.", "The magnetic order is undecided, since the lowest states are too close to rank with confidence."]}, "run_times": {"this_property": ["r²SCAN+rVV10 single point with band energies, 25 runs (12 atoms, 192 k-points, spin-polarised): from 1.8 min (bands at 55 k-points) to 23 min (bands at 480 k-points) on 16 vCPUs, summing to 3.1 h.", "BoltzTraP2, band interpolation and Boltzmann transport, 5 runs (12 atoms, 7 bands): from 2 s (55 irreducible k-points) to 38 s (2,772 irreducible k-points) on 4 vCPUs, summing to 50 s.", "BoltzTraP2, band interpolation and Boltzmann transport (12 atoms, 7 bands, 7,871 irreducible k-points): 2.6 min on 32 vCPUs (AMD EPYC).", "Together these used 52 vCPU-hours."]}}